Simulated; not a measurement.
{"formula": "Pd7InSb2As2", "space_group": "I4/mmm", "property": "relaxed structure and formation energy", "method": {"name": "r²SCAN", "program": "dft", "known_error": "On compounds other than oxides and halides in our tests, it missed measured formation enthalpies by 0.06 eV per atom and volumes by 1.6% on average. Its competing phases and elements may have used any of our builds. Put on one zero, their energies agreed within 0.13 meV per atom in nine of ten, but about one magnetic run in fifty ended in another state."}, "notes": ["A learned potential took the relaxation's first steps, and DFT finished it. No distortion of lower symmetry was looked for, except any that an order of spins or orbitals brings, so the crystal may be unstable against one.", "The values with spin–orbit coupling rest on a further run, with no atom moved. All the others leave it out.", "The hull is built from a list of measured and predicted phases of these elements, in the same method. Most of those were relaxed by a learned potential and then loosely by DFT, which in a few left the potential's cell as it was.", "In our tests the cohesive energies of 22 transition metals missed by 0.4 eV per atom on average, and a compound carries its elements' errors in proportion.", "The states at the Fermi level are averaged over about 0.1 eV.", "A label such as Pd1 counts that element's sites, in the structure's order.", "Our list of phases has no other structure of this formula, so none was compared."], "structure": {"cell": {"a": 3.906, "c": 30.44}, "sites": [["Pd", "2a", 0, 0, 0], ["Pd", "4e", 0, 0, 0.1983], ["Pd", "8g", 0, 0.5, 0.0692], ["In", "2b", 0, 0, 0.5], ["Sb", "4e", 0, 0, 0.2862], ["As", "4e", 0, 0, 0.1172]], "relaxed_in": "r²SCAN", "before_relaxation": {"source": "a calculated one from the Alexandria database", "space_group": "I4/mmm", "cell": {"a": 3.94, "c": 30.704}, "sites": [["Pd", "2a", 0, 0, 0], ["Pd", "4e", 0, 0, 0.1987], ["Pd", "8g", 0, 0.5, 0.0696], ["In", "2b", 0, 0, 0.5], ["Sb", "4e", 0, 0, 0.2866], ["As", "4e", 0, 0, 0.1177]]}}, "values": {"formation_energy_eV_per_atom": -0.401, "energy_above_hull_meV_per_atom": 70, "cohesive_energy_eV_per_atom": 3.9, "band_gap_eV": 0.0, "states_at_fermi_level_per_eV_per_atom": 0.33, "unenhanced_sommerfeld_coefficient_mJ_per_K2_per_mol_of_atoms": 0.78, "density_g_per_cm3": 8.96, "volume_Å3_per_atom": 19.35, "magnetic_order": "none", "formation_energy_with_spin_orbit_eV_per_atom": -0.397, "band_gap_with_spin_orbit_eV": 0.0, "states_at_fermi_level_with_spin_orbit_per_eV_per_atom": 0.34, "dimensions_of_bonding": 3, "is_polar": false, "nearest_neighbours_Å": {"Pd–As": 2.44, "Pd–Sb": 2.67, "Pd–In": 2.76}, "neighbours": {"Pd1": "4 In at 2.76 Å and 8 Pd at 2.87 Å [cuboctahedron]", "Pd2": "1 As at 2.47 Å and 5 Sb (1 at 2.67 and 4 at 2.80 Å)", "Pd3": "2 As at 2.44 Å (106° apart), 6 Pd (4 at 2.76 and 2 at 2.87 Å) and 2 In at 2.87 Å", "In": "12 Pd (4 at 2.76 and 8 at 2.87 Å) [cuboctahedron]", "Sb": "5 Pd (1 at 2.67 and 4 at 2.80 Å) [square pyramid]", "As": "5 Pd (4 at 2.44 and 1 at 2.47 Å)"}, "shortest_distances_of_other_pairs_Å": {"Sb–Sb": 3.53, "In–In": 3.91}, "lowest_mixture_of_other_formulas": [{"formula": "Pd5InAs", "space_group": "P4/mmm", "share_of_atoms": 0.5, "formation_energy_eV_per_atom": -0.528, "structure_is_from": "the Materials Project"}, {"formula": "PdSb", "space_group": "P6_3/mmc", "share_of_atoms": 0.286, "formation_energy_eV_per_atom": -0.429, "structure_is_from": "the Materials Project"}, {"formula": "PdAs2", "space_group": "Pa-3", "share_of_atoms": 0.143, "formation_energy_eV_per_atom": -0.345, "structure_is_from": "the Materials Project"}, {"formula": "Pd3InSb2", "space_group": "Cmcm", "share_of_atoms": 0.071, "formation_energy_eV_per_atom": -0.491, "structure_is_from": "Alexandria"}], "energy_above_that_mixture_meV_per_atom": 70}, "notes_on_the_results": {"notes": ["The formation energy is relative to fcc Pd (ferromagnetic in r²SCAN, unlike the real metal; the moments lower that metal by about 10 meV per Pd atom), tetragonal In, rhombohedral Sb and black As (not its usual form).", "No lower state came from starting with parallel spins."]}, "run_times": {"relaxation_and_ground_state": ["The learned potential PET-MAD, first guess at the structure, which DFT may not use (12 atoms): 16 s on 4 vCPUs (AMD EPYC).", "r²SCAN single point, 5 runs (12 atoms): from 12 s (243 k-points, light settings) to 27 s (243 k-points, spin-polarised, light settings) on 4 vCPUs, summing to 91 s.", "r²SCAN relaxation (12 atoms, 200 k-points, 5 steps): 11 s on 16 vCPUs (AMD EPYC).", "r²SCAN single point with band energies (12 atoms, 200 k-points, bands at 119 k-points): 14 s on 16 vCPUs (AMD EPYC).", "r²SCAN single point with density of states (12 atoms, 81 k-points, 648-point k-mesh for the density of states): 21 s on 4 vCPUs (AMD EPYC).", "r²SCAN+SOC single point with density of states (12 atoms, 81 k-points, 648-point k-mesh for the density of states): 24 s on 16 vCPUs (AMD EPYC).", "Together these used 22 vCPU-minutes."]}}